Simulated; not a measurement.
{"formula": "Ta4ZnSiC2", "space_group": "P-6m2", "property": "plasma frequency and Fermi velocity", "method": {"name": "r²SCAN", "program": "The DFT code and BoltzTraP2 26.3.1", "known_error": "In our tests on 28 metals, its plasma frequencies missed the measured ones by 13% in the median and were mostly too high, most of all in the magnets Fe and FeSn, at 1.7 and 2.6 times the measured."}, "notes": ["BoltzTraP2 interpolated the bands from 966 irreducible k-points. The sums over the Fermi surface are at 300 K, without spin–orbit coupling. The plasma frequency is Drude's, unscreened. All electrons are taken to have one mean free path λ, which isn't calculated. Correlations that make electrons heavier are left out."], "values": {"plasma_frequency_eV": 2.69, "rms_fermi_velocity_1e5_m_per_s": 3.45, "resistivity_times_mean_free_path_1e-16_ohm_m2": 26.2, "lowest_plasma_frequency_eV": 2.62, "highest_plasma_frequency_eV": 2.84, "resistivity_times_mean_free_path_along_best_axis_1e-16_ohm_m2": 24.7, "resistivity_times_mean_free_path_along_worst_axis_1e-16_ohm_m2": 27.1}, "structure": {"cell": {"a": 3.175, "c": 12.829}, "sites": [["Ta", "2g", 0, 0, 0.3537], ["Ta", "2h", "1/3", "2/3", 0.1677], ["Zn", "1a", 0, 0, 0], ["Si", "1d", "1/3", "2/3", 0.5], ["C", "2i", "2/3", "1/3", 0.2579]], "relaxed_in": "r²SCAN", "starting_structure": "a calculated one from the Open Quantum Materials Database"}, "ground_state": {"method": "r²SCAN", "program": "dft", "energy_above_hull_meV_per_atom": 120, "magnetic_order": "none"}, "notes_on_the_results": {"notes": ["The plasma frequency is 2.62 eV in the ab plane and 2.84 along c, with a root mean square of 2.69. On their own k-mesh, these sums have 0.33 states per eV and atom at the Fermi level.", "The resistivity times λ is 27.1 × 10⁻¹⁶ Ω m² in the ab plane and 24.7 along c, with a harmonic mean of 26.2."]}, "run_times": {"this_property": ["r²SCAN single point with band energies, 2 runs (8 atoms, 432 k-points): 13 s (bands at 81 k-points) and 16 s (bands at 144 k-points) on 4 vCPUs (AMD EPYC).", "r²SCAN single point with band energies, 5 runs (8 atoms, 432 k-points): from 11 s (bands at 425 k-points) to 15 s (bands at 320 k-points) on 16 vCPUs (AMD EPYC), summing to 65 s.", "BoltzTraP2, band interpolation and Boltzmann transport, 4 runs (8 atoms, 7 bands): from 5 s (81 irreducible k-points) to 12 s (966 irreducible k-points) on 4 vCPUs (Intel Xeon), summing to 30 s.", "Together these used 21 vCPU-minutes."]}}